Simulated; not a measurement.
{"formula": "Cs2Sr2(CO3)3", "space_group": "I2_13", "property": "band gap under pressure", "method": {"name": "r²SCAN, from cells of slightly less and more volume with the shape and atoms relaxed, at 0 K", "program": "dft", "known_error": "In our tests of r²SCAN on nine mostly stiff crystals without moments, the gap's dE/d ln V was on average 1.0 eV from the measured one and its dE/dP 7 meV per GPa, though a soft crystal's error per GPa can be many times that."}, "notes": ["The remaining notes are on the crystal's structure and ground state.", "The gap in r²SCAN is typically 20 to 30% too narrow, by our tests."], "values": {"gap_slope_with_pressure_meV_per_GPa": 26.5, "gap_slope_with_log_volume_eV": -1.19, "least_direct_gap_slope_with_log_volume_eV": -1.18, "hydrostatic_bulk_modulus_GPa": 44.9}, "structure": {"cell": {"a": 10.058}, "sites": [["Cs", "8a", 0.305, 0.305, 0.305], ["Sr", "8a", 0.0468, 0.0468, 0.0468], ["C", "12b", 0.3448, 0, 0.25], ["O", "12b", 0.4732, 0, 0.25], ["O", "24c", -0.0037, 0.3612, 0.2818]], "relaxed_in": "r²SCAN", "starting_structure": "a calculated one from the Materials Project"}, "ground_state": {"method": "r²SCAN", "program": "dft", "energy_above_hull_meV_per_atom": 2, "band_gap_eV": 5.27, "magnetic_order": "none"}, "notes_on_the_results": {"notes": ["With 2% less and more volume (steps of 0.02 in ln V), and the shape and atoms relaxed, the pressure changes by +0.94 and −0.85 GPa, which is a bulk modulus of 44.9 GPa.", "The r²SCAN gap changes by +22 meV when squeezed and by −26 meV when stretched, so dE/d ln V is −1.19 eV and dE/dP is 26.5 meV per GPa.", "The gap stays direct, so the least direct gap has nearly the same slope."]}, "run_times": {"this_property": ["r²SCAN relaxation in a fixed cell, 3 runs (32 atoms, 5×5×5 k-mesh): from 22 s (2 steps) to 51 s (6 steps) on 16 vCPUs (AMD EPYC), summing to 1.8 min.", "r²SCAN single point with band energies, 2 runs (32 atoms, 3×3×3 k-mesh, bands at 10 k-points): 31 to 41 s each on 4 vCPUs (AMD EPYC).", "r²SCAN single point with band energies (32 atoms, 3×3×3 k-mesh, bands at 10 k-points): 14 s on 16 vCPUs (AMD EPYC).", "Together these used 37 vCPU-minutes."]}}